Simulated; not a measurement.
{"formula": "Sr2AlNbO6", "space_group": "Fm-3m", "property": "point defect", "of": {"defect": "Si on Al's site"}, "method": {"name": "DD-RSH-CAM supercell at one k-point, with the atoms held where r²SCAN left them after a search in PBEsol, and corrected for its size", "program": "VASP 6.6.1, with our DFT code for the band gap and the permittivities, and pydefect 0.10.1 for the correction", "known_error": "Seventeen donors' levels were 0.19 eV from measured ones on average, but the six deeper than 0.1 eV were 0.4 off and the worst 1.7."}, "notes": ["Charges from +1 to −1 were calculated, in a supercell of 60 atoms whose images lie 9.5 Å apart. There, at one mean-value k-point, away from Γ, VASP relaxed nine defect structures with PBEsol, and then, with r²SCAN, the best at each charge that the defect held. A relaxation stops, often at its first step in the second functional, once it is predicted to gain under 4 meV more in the first or 8 meV in the second, and that gain is counted. One that runs out of steps may have up to 50 meV left. The size correction (after Kumagai and Oba) uses a static permittivity of 26.", "Only the nearest neighbours are listed, so longer bonds may be left out.", "The remaining notes are on the crystal's structure and ground state.", "In a wide-gap oxide of Ti, V, Nb, Ta, Mo or W, the gap in r²SCAN is typically 0 to 15% below the measured edge of absorption, by our tests."], "caution": "Some of these results are doubtful; see the notes after them.", "structure": {"cell": {"a": 7.788}, "sites": [["Sr", "8c", 0.25, 0.25, 0.25], ["Al", "4a", 0, 0, 0], ["Nb", "4b", 0.5, 0.5, 0.5], ["O", "24e", 0.2455, 0, 0]], "relaxed_in": "r²SCAN", "starting_structure": "a calculated one from the Materials Cloud three-dimensional crystals database, as copied in the data set Massive Atomic Diversity"}, "values": {"host_band_gap_eV": 5.73, "stable_charges": [1, 0], "further_charges_may_be_stable": true, "transition_levels": [{"charges": "+1/0", "above_valence_band_eV": 4.7, "below_conduction_band_eV": 1.03}]}, "ground_state": {"method": "r²SCAN", "program": "our DFT code", "energy_above_hull_meV_per_atom": 0, "magnetic_order": "none"}, "notes_on_the_results": {"notes": ["VASP then ran DD-RSH-CAM on two of the defect's structures and on the perfect cell, with the atoms held. Those are the states that were stable in r²SCAN or might become so, and the hybrid hasn't tested any other charge. The valence-band top is the perfect cell's highest level, moved by r²SCAN's step from its k-point to the true top, and the gap of 5.7 eV is DD-RSH-CAM's by our DFT code. DD-RSH-CAM's share of exact exchange falls from 100% at short range to 24% at long range, which is the inverse of the crystal's electronic permittivity, and is half way between at 0.3 Å. Where a band edge is made of d levels whose shell isn't full, DD-RSH-CAM's gap can be far too wide: by 1 to 3 eV in the monoxides from MnO to NiO (Liu et al., 2020, J. Phys.: Condens. Matter 32, 015502). In our tests it is 0.7 eV too wide in TiO₂, whose shell is empty, and in LiCoO₂, whose cobalt has no moment, it is 6.5 eV where HSE06 gives 4.2.", "As the Fermi level rises through the gap, the defect's charge goes from +1 to 0. (+1/0) lies 4.70 eV above the valence-band top and 1.03 eV below the conduction-band bottom. No negative state was found to be stable in the gap (but no starting structure put a second electron into the first one's distortion).", "Counting from the valence-band top, the study from r²SCAN's energies, in HSE06's gap of 4.5 eV, has (+1/0) at 3.94 eV. That puts (+1/0) 0.57 eV below HSE06's conduction-band bottom. That study's energy at a charge of 0 isn't plain r²SCAN's, whose self-interaction tends to spread a carrier. The trapped electron's energy is taken from its orbital, as calculated in the same structure without that carrier.", "At a charge of +1, it has 6 O at 1.82 Å, where Al had 6 O at 1.91 Å. At a charge of 0, with one unpaired electron and 82% of the atoms' spin on one Nb, it has 6 O at 1.76 to 1.83 Å, where Al had 6 O at 1.91 Å.", "At a charge of 0, DD-RSH-CAM leaves a force of 0.8 eV/Å, net of any in the perfect cell, on an atom, so that state might gain up to some tenths of an eV by relaxing. With self-interaction taken out, the study in r²SCAN traps an electron 0.57 eV from the conduction-band bottom, at a charge of 0. Methods can differ by half an eV or more on such a carrier, even on one structure.", "At a charge of −1 the extra electrons spread widely from each of the search's usual starting structures that settled in PBEsol, whose conduction band lies too low. So three distorted starting structures were relaxed again at a k-point where that band lies 0.05 eV higher. None gave a settled structure with those electrons localised in the gap. A DX centre isn't ruled out."]}, "run_times": {"this_property": ["Our DFT code, r²SCAN DFPT permittivity and Born charges with their ground state (10 atoms, 4×4×4 k-mesh, further k-points of its own for the field's response): 11 s on 4 vCPUs (AMD EPYC).", "Our DFT code, RPA@r²SCAN dielectric matrix at one q-point with its ground state (10 atoms, 4 k-points, 1,060 empty bands, 150 eV screening cutoff): 9 s on 16 vCPUs (Intel Xeon).", "Our DFT code, DD-RSH-CAM single point (10 atoms, 4×4×4 k-mesh): 14 s on 16 vCPUs (Intel Xeon).", "Our DFT code, r²SCAN single point (10 atoms, 4×4×4 k-mesh): 4 s on 4 vCPUs (Intel Xeon 6975P-C).", "Our DFT code, HSE06 single point (10 atoms, 4×4×4 k-mesh): 8 s on 16 vCPUs (Intel Xeon).", "Our DFT code, r²SCAN single point with band energies (10 atoms, 6×6×6 k-mesh, bands at 4 k-points): 6 s on 4 vCPUs (Intel Xeon 6975P-C).", "Our DFT code, r²SCAN DFPT Γ-point phonons, permittivity and Born charges with their ground state (10 atoms, 4×4×4 k-mesh, further k-points of its own for the field's response): 24 s on 4 vCPUs (AMD EPYC).", "pydefect, finite-size charge corrections, 12 runs: 1 to 3 s each on 4 vCPUs (AMD EPYC), summing to 27 s.", "Its runs, timed or not, include those on the perfect crystal, and the semilocal search for the defect's structures."]}}